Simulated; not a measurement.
{"formula": "Tb3O2(SeO3)2Cl", "space_group": "Pnma", "property": "relaxed structure and formation energy", "method": {"name": "r²SCAN", "program": "our DFT code", "known_error": "On compounds of trivalent lanthanides with 4f in the core in our tests, it missed measured volumes by 1.5% and five formation enthalpies by 0.1 eV per atom on average. Its competing phases and elements may have used any of our builds. Put on one zero, their energies agreed within 0.13 meV per atom in nine of ten, but about one magnetic run in fifty ended in another state."}, "notes": ["A learned potential took the relaxation's first steps, and DFT finished it. No distortion of lower symmetry was looked for, except any that an order of spins or orbitals brings, so the crystal may be unstable against one.", "The hull is built from a list of measured and predicted phases of these elements, in the same method. Most of those were relaxed by a learned potential and then loosely by DFT, which in a few left the potential's cell as it was.", "A label such as Tb1 counts that element's sites, in the structure's order.", "Our list of phases has no other structure of this formula, so none was compared.", "Tb is calculated as trivalent, with its 4f electrons held in the core, so their moment and levels are left out. Its PAW file is pslibrary's, regenerated with an added f projector that was set by agreement with VASP.", "Holding 4f in the core leaves false steps in formation energy from one lanthanide to the next. In our tests against measurement, and relative to La₂O₃, the sesquioxides in plain r²SCAN are bound too weakly by 0.4 eV for each Pr, 0.25 for Nd and 0.1 for Sm, and too strongly by up to 0.1 for Tb to Er and 0.2 for Tm. Gd's and Lu's, with 4f in the valence, are 0.15 and 0.2 too weak on that scale. The steps are smaller in alloys. The energy above the hull mostly cancels these steps. A frozen 4f shell overstates the lanthanides' contraction. In our r²SCAN tests against measured cells, insulators' volumes were typically 2% too large with Pr or Nd and 1 to 2% too small with Dy to Tm, against 0.5% too large with Y, La or Lu. Tb's filled 4f level can really lie above the anions' bands, and narrow the gap greatly. Tb₂O₃'s measured optical gap is 3.8 eV (quoted by Gillen et al., arXiv:1208.0503), while in our test HSE06 gave 5.1 with Tb's 4f shell frozen.", "The gap in r²SCAN is usually too narrow, unless a real 4f level lies inside it."], "structure": {"cell": {"a": 5.337, "b": 15.293, "c": 10.73}, "sites": [["Tb", "4c", 0.0289, 0.25, 0.1417], ["Tb", "8d", 0.0105, 0.0761, 0.3663], ["Se", "8d", 0.0425, 0.5983, 0.1259], ["Cl", "4c", 0.0813, 0.25, 0.497], ["O", "8d", 0.1171, 0.0095, 0.8174], ["O", "8d", 0.1223, 0.1284, 0.0018], ["O", "8d", 0.1967, 0.05, 0.5605], ["O", "8d", 0.2304, 0.6582, 0.7515]], "relaxed_in": "r²SCAN", "before_relaxation": {"source": "a calculated one from the Materials Project", "space_group": "Pnma", "cell": {"a": 5.429, "b": 15.308, "c": 10.917}, "sites": [["Tb", "4c", 0.0296, 0.25, 0.1434], ["Tb", "8d", 0.0191, 0.075, 0.3643], ["Se", "8d", 0.0496, 0.5998, 0.1249], ["Cl", "4c", 0.0828, 0.25, 0.4928], ["O", "8d", 0.114, 0.0112, 0.8157], ["O", "8d", 0.1168, 0.131, 0.0011], ["O", "8d", 0.1928, 0.0488, 0.5588], ["O", "8d", 0.2264, 0.6574, 0.7495]]}}, "values": {"formation_energy_eV_per_atom": -2.601, "energy_above_hull_meV_per_atom": 0, "band_gap_eV": 4.56, "gap_is_direct": true, "least_direct_gap_eV": 4.56, "density_g_per_cm3": 6.05, "volume_Å3_per_atom": 15.64, "magnetic_order_without_4f_moments": "none", "dimensions_of_bonding": 3, "is_polar": false, "nearest_neighbours_Å": {"Se–O": 1.69, "Tb–O": 2.2, "Tb–Cl": 2.81}, "neighbours": {"Tb1": "6 O (2 at 2.24, 2 at 2.28 and 2 at 2.44 Å) and 2 Cl at 2.81 and 3.30 Å [1 more Cl at 3.82 Å]", "Tb2": "7 O at 2.20 to 2.63 Å and 1 Cl at 3.03 Å", "Se": "3 O (1 at 1.69, 1 at 1.71 and 1 at 1.73 Å) [SeO₃ trigonal pyramid]", "Cl": "4 Tb (1 at 2.81, 2 at 3.03 and 1 at 3.30 Å)", "O1, O2 and O3": "1 Se at 1.69 to 1.73 Å and 2 Tb at 2.34 to 2.63 Å", "O4": "4 Tb (1 at 2.20, 2 at 2.24 and 1 at 2.28 Å)"}, "shortest_distances_of_other_pairs_Å": {"Tb–Tb": 3.54}, "lowest_mixture_of_other_formulas": [{"formula": "Tb2O(SeO3)2", "space_group": "P4_2/ncm", "share_of_atoms": 0.524, "formation_energy_eV_per_atom": -2.354, "structure_is_from": "the Materials Project"}, {"formula": "Tb5O4(SeO3)2Cl3", "space_group": "C2/m", "share_of_atoms": 0.476, "formation_energy_eV_per_atom": -2.858, "structure_is_from": "the Materials Project"}], "energy_above_that_mixture_meV_per_atom": -7}, "notes_on_the_results": {"notes": ["Through its 2 Cl and 6 O, Tb1 shares faces with 2 Tb, edges with 6 Tb, and corners with 2 Tb and 2 Se. Through its 1 Cl and 7 O, Tb2 shares a face with 1 Tb, edges with 5 Tb, and corners with 1 Tb and 5 Se. Through its 3 O, Se shares corners with 6 Tb.", "The formation energy is relative to hcp Tb (taken without spin, though weak 5d moments would lower that metal by about 20 meV per atom in r²SCAN with 4f frozen), trigonal Se, Cl₂ molecules and O₂ molecules.", "The relaxed crystal is itself among the listed phases, one from the Materials Project, and the Materials Project or the COD lists a sample in its space group.", "No moments survive from a start with parallel spins.", "The band gap is direct, at a point near k = (0, 0, 0.22). The valence bands are as high at Γ, to within 0.01 eV. Here k is in the reciprocal axes of the conventional cell."]}, "run_times": {"relaxation_and_ground_state": ["The learned potential PET-OMat, first guess at the structure, which DFT may not use (56 atoms): 16 s on 4 vCPUs (AMD EPYC).", "Our DFT code, r²SCAN single point, 2 runs (56 atoms): 17 s (12 k-points, spin-polarised) and 26 s (48 k-points) on 16 vCPUs (AMD EPYC).", "Our DFT code, r²SCAN relaxation (56 atoms, 12 k-points, 7 steps): 25 s on 16 vCPUs (AMD EPYC).", "Our DFT code, r²SCAN single point with band energies, 2 runs (56 atoms, 12 k-points): 23 s (bands at 11 k-points) and 40 s (bands at 40 k-points) on 16 vCPUs (AMD EPYC).", "Together these used 36 vCPU-minutes."]}}